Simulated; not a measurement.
{"formula": "Zr6In2H", "space_group": "Fm-3m", "property": "relaxed structure and formation energy", "method": {"name": "r²SCAN", "program": "dft", "known_error": "On alloys and other crystals with few anions or none in our tests, it missed measured formation enthalpies by 0.05 eV per atom and volumes by 1.5% on average. Its competing phases and elements may have used any of our builds. Put on one zero, their energies agreed within 0.13 meV per atom in nine of ten, but about one magnetic run in fifty ended in another state."}, "notes": ["A learned potential took the relaxation's first steps, and DFT finished it. No distortion of lower symmetry was looked for, except any that an order of spins or orbitals brings, so the crystal may be unstable against one.", "The hull is built from a list of measured and predicted phases of these elements, in the same method. Most of those were relaxed by a learned potential and then loosely by DFT, which in a few left the potential's cell as it was.", "In our tests the cohesive energies of 22 transition metals missed by 0.4 eV per atom on average, and a compound carries its elements' errors in proportion.", "The states at the Fermi level are averaged over about 0.1 eV.", "The formation energy is relative to ω-Zr (lower in r²SCAN than its usual form), tetragonal In and H₂ molecules.", "Our list of phases has no other structure of this formula, so none was compared."], "values": {"formation_energy_eV_per_atom": -0.37, "energy_above_hull_meV_per_atom": 0, "cohesive_energy_eV_per_atom": 4.96, "band_gap_eV": 0.0, "states_at_fermi_level_per_eV_per_atom": 0.43, "unenhanced_sommerfeld_coefficient_mJ_per_K2_per_mol_of_atoms": 1.01, "density_g_per_cm3": 7.19, "volume_Å3_per_atom": 19.97, "magnetic_order": "none", "dimensions_of_bonding": 3, "is_polar": false, "nearest_neighbours_Å": {"Zr–H": 2.24, "Zr–In": 3.17}, "neighbours": {"Zr": "1 H at 2.24 Å, 8 Zr (4 at 3.16 and 4 at 3.17 Å) and 4 In at 3.17 Å", "In": "12 Zr at 3.17 Å [cuboctahedron]", "H": "6 Zr at 2.24 Å [HZr₆ octahedron]"}, "lowest_mixture_of_other_formulas": [{"formula": "Zr3InH", "space_group": "Pm-3m", "share_of_atoms": 0.556, "formation_energy_eV_per_atom": -0.426, "structure_is_from": "Alexandria"}, {"formula": "Zr3In", "space_group": "Pm-3m", "share_of_atoms": 0.444, "formation_energy_eV_per_atom": -0.298, "structure_is_from": "the Materials Project"}], "energy_above_that_mixture_meV_per_atom": -1}, "structure": {"cell": {"a": 8.958}, "sites": [["Zr", "24e", 0.2505, 0, 0], ["In", "8c", 0.25, 0.25, 0.25], ["H", "4a", 0, 0, 0]], "relaxed_in": "r²SCAN", "before_relaxation": {"source": "a calculated one from the Alexandria database", "space_group": "Fm-3m", "cell": {"a": 8.97}, "sites": [["Zr", "24e", 0.2512, 0, 0], ["In", "8c", 0.25, 0.25, 0.25], ["H", "4a", 0, 0, 0]]}}, "notes_on_the_results": {"notes": ["The relaxed crystal is itself among the listed phases, one from Alexandria.", "No lower state came from starting with parallel or opposed spins."]}, "run_times": {"relaxation_and_ground_state": ["The learned potential PET-MAD, first guess at the structure, which DFT may not use (9 atoms): 11 s on 4 vCPUs (AMD EPYC).", "r²SCAN single point, 10 runs: from 7 s (9 atoms, 6×6×6 k-mesh, light settings) to 36 s (18 atoms, 108 k-points, spin-polarised, light settings) on 4 vCPUs (Intel Xeon), summing to 3.1 min.", "r²SCAN single point (18 atoms, 108 k-points, spin-polarised, light settings): 9 s on 16 vCPUs (Intel Xeon).", "r²SCAN relaxation (9 atoms, 6×6×6 k-mesh, 4 steps): 13 s on 4 vCPUs (Intel Xeon).", "r²SCAN single point with band energies (9 atoms, 6×6×6 k-mesh, bands at 68 k-points): 21 s on 4 vCPUs (Intel Xeon).", "Together these used 18 vCPU-minutes."]}}